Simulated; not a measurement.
{"formula": "Cs4ReO5", "space_group": "I4", "property": "band gap", "method": {"name": "HSE06, without phonons or spin–orbit coupling", "program": "dft", "known_error": "In our one test on a magnet of a 4d or 5d metal HSE06's gap was about 2 eV wider than the measured one, and in 44 magnetic insulators of 3d metals it missed by 0.7 eV on average."}, "notes": ["The least direct gap is taken within one spin.", "HSE06's band edges were sought on its k-mesh, at points where the ground state's bands lie at or near their edges, and where its own levels pointed to a narrower gap. So a place that symmetry doesn't fix is usually taken from those bands, and is only rough.", "Spin–orbit coupling, which is left out, may change this gap.", "An atomic sphere holds only a third to three quarters of a 4d or 5d ion's spin.", "Coordinates of k are in the reciprocal axes of the conventional cell.", "The remaining notes are on the crystal's structure and ground state.", "The magnetic orders were compared without spin–orbit coupling, which is strong on Re, and can change which is lowest.", "r²SCAN+rVV10 can choose the wrong magnetic order, or give one to a crystal that really has none."], "caution": "The crystal's structure or ground state is in some doubt; see the notes after the results.", "values": {"band_gap_eV": 1.97, "gap_type": "indirect", "valence_top_at": "Γ", "conduction_bottom_at": "near k = (0.36, 0.09, 0.04)", "least_direct_gap_eV": 2.01, "least_direct_gap_at": "near k = (0.2, 0.07, 0)", "band_gap_with_spin_orbit_eV": null, "sizes_of_the_largest_moments_within_atomic_spheres_μB": {"Re": 0.36}}, "structure": {"cell": {"a": 8.711, "c": 5.968}, "sites": [["Cs", "8c", 0.1022, 0.3035, 0], ["Re", "2a", 0, 0, 0.4507], ["O", "2a", 0, 0, 0.1558], ["O", "8c", 0.0699, 0.1983, 0.5354]], "relaxed_in": "r²SCAN+rVV10", "starting_structure": "a calculated one from the Alexandria database"}, "ground_state": {"method": "r²SCAN+rVV10", "program": "dft", "energy_above_hull_meV_per_atom": 45, "band_gap_eV": 0.78, "band_gap_with_spin_orbit_eV": 0.7, "magnetic_order": "ferromagnetic", "kind_of_order_is_decided_in_this_method": false}, "notes_on_the_results": {"notes": ["At their nearest, the two edges' k-points lie 0.27 Å⁻¹ apart.", "Both edges belong to the majority spin.", "HSE06 with spin–orbit coupling isn't set up here for magnets. The change that the coupling makes in r²SCAN+rVV10 would leave a gap of 1.89 eV, but what it does to this partly filled shell there needn't hold in HSE06.", "The remaining notes are on the crystal's structure and ground state.", "The magnetic order is undecided, since the lowest states are too close to rank with confidence.", "The gap depends on the order: in r²SCAN+rVV10 and on the same k-points, another state, with opposed spins and no net moment, has a gap that is 0.09 eV wider."]}, "run_times": {"this_property": ["HSE06 single point with band energies (10 atoms, 45 k-points, bands at 7 k-points, spin-polarised): 19 s on 16 vCPUs (AMD EPYC)."]}}